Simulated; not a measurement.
{"formula": "SnGeSiO6", "space_group": "P312", "property": "Raman spectrum", "method": {"name": "harmonic modes at Γ, from force constants, Born charges and Raman tensors by perturbation theory in r²SCAN, with Placzek's formula for a powder's areas at 532 nm and 300 K, off resonance", "program": "The DFT code, with our own scripts for the modes, their symmetries and their areas", "known_error": "In our tests on 40 insulators, half of 110 measured Raman lines were met within 1.4%, and nine in ten within 7%; the line of largest area was the one that is measured strongest in 8 of 10 crystals (whose spectra we took from memory), and no efficiency was set against a measured one."}, "notes": ["Strongest means of largest area. Widths aren't calculated, and a narrow line may stand taller.", "Only a few kinds of bond are examined in naming a mode's motion, so it may also stretch others.", "Stability away from Γ wasn't calculated.", "The values leave out spin–orbit coupling.", "The remaining notes are on the crystal's structure and ground state.", "The gap in r²SCAN is typically 20 to 30% too narrow, by our tests."], "values": {"lines_allowed_by_symmetry": 11, "strongest_line_cm-1": 508, "strongest_line_percent_of_area": 35, "strongest_line_efficiency_1e-9_per_cm_per_sr": 58, "total_efficiency_1e-9_per_cm_per_sr": 160, "lines": [{"frequency_cm-1": 249, "symmetry": "E", "area_percent_of_strongest": "<1", "kinetic_energy_and_motion": "Sn 61%, Ge 21%"}, {"frequency_cm-1": 341, "symmetry": "E", "area_percent_of_strongest": 12, "kinetic_energy_and_motion": "O 83%, Ge 15%"}, {"frequency_cm-1": 402, "symmetry": "E", "area_percent_of_strongest": 3, "kinetic_energy_and_motion": "O 79%, Ge 21%"}, {"frequency_cm-1": 501, "symmetry": "E", "area_percent_of_strongest": 30, "kinetic_energy_and_motion": "O 50%, Si 32%, Ge 18%"}, {"frequency_cm-1": 508, "symmetry": "A1", "area_percent_of_strongest": 100, "kinetic_energy_and_motion": "O 100%"}, {"frequency_cm-1": 536, "symmetry": "E", "area_percent_of_strongest": 24, "kinetic_energy_and_motion": "O 99%"}, {"frequency_cm-1": 600, "symmetry": "E", "area_percent_of_strongest": 17, "kinetic_energy_and_motion": "Si 52%, O 48%; stretches Si–O"}, {"frequency_cm-1": 642, "symmetry": "E", "area_percent_of_strongest": 2, "kinetic_energy_and_motion": "O 98%"}, {"frequency_cm-1": 716, "symmetry": "A1", "area_percent_of_strongest": 41, "kinetic_energy_and_motion": "O 100%; stretches Ge–O"}, {"frequency_cm-1": 756, "symmetry": "E", "area_percent_of_strongest": 2, "kinetic_energy_and_motion": "O 99%"}, {"frequency_cm-1": 785, "symmetry": "A1", "area_percent_of_strongest": 51, "kinetic_energy_and_motion": "O 100%"}], "optical_modes_by_where_symmetry_allows_them": {"Raman": "3A1", "infrared": "5A2", "Raman and infrared": "8E"}, "mean_electronic_permittivity": 3.84}, "structure": {"cell": {"a": 4.762, "c": 4.398}, "sites": [["Sn", "1a", 0, 0, 0], ["Ge", "1d", "1/3", "2/3", 0.5], ["Si", "1f", "2/3", "1/3", 0.5], ["O", "6l", 0.3647, 0.0139, 0.7259]], "relaxed_in": "r²SCAN", "starting_structure": "a calculated one from the Alexandria database"}, "ground_state": {"method": "r²SCAN", "program": "dft", "energy_above_hull_meV_per_atom": 63, "magnetic_order": "none"}, "notes_on_the_results": {"notes": ["In the vibration at 508 cm⁻¹, with the largest move of an atom taken as 0.1 Å, the first-order changes of length include +0.03 Å for Sn–O (2.09 Å long).", "Polar modes are given at their transverse frequencies, with only the Raman area that is scattered within about 15 cm⁻¹ of those. Their longitudinal and oblique waves scatter at other frequencies, up to 852 cm⁻¹, and are left out of the lines, the total and the shares."]}, "run_times": {"this_property": ["r²SCAN DFPT Γ-point phonons, permittivity and Born charges with their ground state (9 atoms, 150 k-points, further k-points of its own for the field's response): 43 s on 16 vCPUs (Intel Xeon).", "r²SCAN DFPT Raman tensors and χ⁽²⁾ with their ground state (9 atoms, 4×4×4 k-mesh, 6×6×6 k-mesh for the density and further k-points of its own for the field's response): 22 s on 16 vCPUs (AMD EPYC).", "Together these used 17 vCPU-minutes."]}}